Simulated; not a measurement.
{"formula": "Sc5Ni2Ga5", "space_group": "C2/m", "property": "plasma frequency and Fermi velocity", "method": {"name": "r²SCAN", "program": "The DFT code and BoltzTraP2 26.3.1", "known_error": "In our tests on 28 metals, its plasma frequencies missed the measured ones by 13% in the median and were mostly too high, most of all in the magnets Fe and FeSn, at 1.7 and 2.6 times the measured."}, "notes": ["BoltzTraP2 interpolated the bands from 2017 irreducible k-points. The sums over the Fermi surface are at 300 K, without spin–orbit coupling. The plasma frequency is Drude's, unscreened. All electrons are taken to have one mean free path λ, which isn't calculated. Correlations that make electrons heavier are left out."], "structure": {"cell": {"a": 14.155, "b": 4.259, "c": 8.807, "beta": 128.41}, "sites": [["Sc", "2a", 0, 0, 0], ["Sc", "4i", 0.1395, 0, 0.8343], ["Sc", "4i", 0.1573, 0, 0.4829], ["Ni", "4i", 0.3422, 0, 0.879], ["Ga", "2d", 0, 0.5, 0.5], ["Ga", "4i", 0.2576, 0, 0.2542], ["Ga", "4i", 0.4781, 0, 0.7766]], "relaxed_in": "r²SCAN", "starting_structure": "a calculated one from the Alexandria database"}, "values": {"plasma_frequency_eV": 2.51, "rms_fermi_velocity_1e5_m_per_s": 2.41, "resistivity_times_mean_free_path_1e-16_ohm_m2": 20.6, "lowest_plasma_frequency_eV": 2.47, "highest_plasma_frequency_eV": 2.57, "resistivity_times_mean_free_path_along_best_axis_1e-16_ohm_m2": 20.1, "resistivity_times_mean_free_path_along_worst_axis_1e-16_ohm_m2": 21.2}, "ground_state": {"method": "r²SCAN", "program": "dft", "energy_above_hull_meV_per_atom": 34, "magnetic_order": "none"}, "notes_on_the_results": {"notes": ["The plasma frequency is 2.57 eV at 5° from c, 2.48 along b and 2.47 at 5° from the normal to the bc plane, with a root mean square of 2.51. On their own k-mesh, these sums have 0.72 states per eV and atom at the Fermi level.", "The resistivity times λ is 20.1 × 10⁻¹⁶ Ω m² along b, 20.4 at 19° from a and 21.2 at 19° from the normal to the ab plane, with a harmonic mean of 20.6."]}, "run_times": {"this_property": ["r²SCAN single point with band energies, 8 runs (12 atoms, 240 k-points): from 17 s (bands at 119 k-points) to 39 s (bands at 1,008 k-points) on 16 vCPUs (AMD EPYC), summing to 3.9 min.", "BoltzTraP2, band interpolation and Boltzmann transport, 4 runs (12 atoms): from 3 s (6 bands, 119 irreducible k-points) to 17 s (7 bands, 2,017 irreducible k-points) on 4 vCPUs (AMD EPYC), summing to 28 s.", "Together these used 65 vCPU-minutes."]}}